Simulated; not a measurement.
{"formula": "C12H18CdN2O6", "space_group": "C2/c", "property": "electric field gradients and quadrupole couplings", "method": {"name": "r²SCAN+rVV10", "program": "dft", "known_error": "In our tests on 74 crystals, 83 quadrupole couplings of various elements lay typically 10% from the measured ones, and within 25% four times in five, though small ones can be far off."}, "notes": ["The gradients are for atoms at rest. Vzz is the tensor's principal value of largest size. A coupling is the size of eQVzz/h, for the isotope's tabulated quadrupole moment Q (Stone, IAEA, INDC(NDS)-0833, 2021). A site's number counts its element's sites in the structure's order.", "Our tests had no ²H, and no ¹⁴N in a molecule. Where water or a CH₃, NH₃ or NH₄ group turns, a measured coupling is an average, and can be far smaller.", "The remaining notes are on the crystal's structure and ground state.", "The gap in r²SCAN+rVV10 is typically 20 to 30% too narrow, by our tests."], "caution": "Some of these results are doubtful; see the notes after them.", "structure": {"cell": {"a": 10.963, "b": 13.741, "c": 9.678, "beta": 115.29}, "sites": [["N", "8f", 0.055, 0.1794, 0.4008], ["H", "8f", 0.0426, 0.5105, 0.3921], ["H", "8f", 0.0548, 0.3486, 0.5244], ["H", "8f", 0.1091, 0.4442, 0.1905], ["H", "8f", 0.1086, 0.2352, 0.8728], ["H", "8f", 0.1228, 0.1099, 0.5848], ["H", "8f", 0.1798, 0.3661, 0.4609], ["H", "8f", 0.137, 0.387, 0.7659], ["H", "8f", 0.154, 0.322, 0.021], ["H", "8f", 0.2232, 0.1824, 0.2098], ["Cd", "4e", 0, 0.0376, 0.25], ["C", "8f", 0.0034, 0.4448, 0.173], ["C", "8f", 0.0327, 0.2632, 0.3345], ["C", "8f", 0.0707, 0.3568, 0.4212], ["C", "8f", 0.1842, 0.0624, 0.0569], ["C", "8f", 0.1908, 0.2816, 0.9489], ["C", "8f", 0.2277, 0.3537, 0.8538], ["O", "8f", 0.1157, 0.1811, 0.5566], ["O", "8f", 0.1416, 0.0034, 0.1279], ["O", "8f", 0.1622, 0.0529, 0.9193]], "relaxed_in": "r²SCAN+rVV10", "starting_structure": "a measured one from the Crystallography Open Database"}, "values": {"sites": {"N": {"Vzz_1e21_V_per_m2": -9.28, "asymmetry": 0.85, "Vzz_axis": "at 37° to its shortest bond (to C)", "isotope": "14N", "quadrupole_coupling_size_MHz": 4.58, "highest_NQR_line_MHz": 4.42}, "H1": {"Vzz_1e21_V_per_m2": 2.75, "asymmetry": 0.02, "isotope": "2H", "quadrupole_coupling_size_MHz": 0.19, "highest_NQR_line_MHz": 0.143}, "H2": {"Vzz_1e21_V_per_m2": 2.77, "asymmetry": 0.03, "isotope": "2H", "quadrupole_coupling_size_MHz": 0.191, "highest_NQR_line_MHz": 0.145}, "H3": {"Vzz_1e21_V_per_m2": 2.61, "asymmetry": 0.02, "isotope": "2H", "quadrupole_coupling_size_MHz": 0.18, "highest_NQR_line_MHz": 0.136}, "H4": {"Vzz_1e21_V_per_m2": 2.73, "asymmetry": 0.04, "isotope": "2H", "quadrupole_coupling_size_MHz": 0.189, "highest_NQR_line_MHz": 0.143}, "H5": {"Vzz_1e21_V_per_m2": 2.32, "asymmetry": 0.23, "isotope": "2H", "quadrupole_coupling_size_MHz": 0.16, "highest_NQR_line_MHz": 0.13}, "H6": {"Vzz_1e21_V_per_m2": 2.69, "asymmetry": 0.03, "isotope": "2H", "quadrupole_coupling_size_MHz": 0.186, "highest_NQR_line_MHz": 0.141}, "H7": {"Vzz_1e21_V_per_m2": 2.77, "asymmetry": 0.03, "isotope": "2H", "quadrupole_coupling_size_MHz": 0.192, "highest_NQR_line_MHz": 0.145}, "H8": {"Vzz_1e21_V_per_m2": 2.77, "asymmetry": 0.05, "isotope": "2H", "quadrupole_coupling_size_MHz": 0.192, "highest_NQR_line_MHz": 0.146}, "H9": {"Vzz_1e21_V_per_m2": 2.74, "asymmetry": 0.04, "isotope": "2H", "quadrupole_coupling_size_MHz": 0.19, "highest_NQR_line_MHz": 0.144}, "Cd": {"Vzz_1e21_V_per_m2": 6.95, "asymmetry": 0.79}, "C1": {"Vzz_1e21_V_per_m2": -0.64, "asymmetry": 0.93}, "C2": {"Vzz_1e21_V_per_m2": 2.31, "asymmetry": 0.41}, "C3": {"Vzz_1e21_V_per_m2": 1.06, "asymmetry": 0.53}, "C4": {"Vzz_1e21_V_per_m2": 4.2, "asymmetry": 0.47}, "C5": {"Vzz_1e21_V_per_m2": -0.73, "asymmetry": 0.74}, "C6": {"Vzz_1e21_V_per_m2": 0.61, "asymmetry": 0.2}, "O1": {"Vzz_1e21_V_per_m2": 20.5, "asymmetry": 0.48, "isotope": "17O", "quadrupole_coupling_size_MHz": 12.7, "highest_NQR_line_MHz": 3.66}, "O2": {"Vzz_1e21_V_per_m2": -12.5, "asymmetry": 0.71, "isotope": "17O", "quadrupole_coupling_size_MHz": 7.75, "highest_NQR_line_MHz": 2.15}, "O3": {"Vzz_1e21_V_per_m2": -12.2, "asymmetry": 0.55, "isotope": "17O", "quadrupole_coupling_size_MHz": 7.54, "highest_NQR_line_MHz": 2.15}}}, "ground_state": {"method": "r²SCAN+rVV10", "program": "dft", "energy_above_hull_meV_per_atom": 200, "magnetic_order": "none"}, "notes_on_the_results": {"notes": ["By Löwdin's projections, N's p orbital along the axis of Vzz holds 1.53 electrons, and the two across it 1.09 each on average. These counts move charge from anions to cations, so they compare only between sites with like neighbours, and to about 0.03 electron. In our tests such counts followed large changes of a gradient, but not always those of about 10%.", "Where the asymmetry is near 1, Vzz's sign and axis say little.", "The remaining notes are on the crystal's structure and ground state.", "Its volume ends 6% smaller than in the measured structure from which it began."]}, "run_times": {"this_property": ["r²SCAN+rVV10 single point with electric field gradients (78 atoms, 84 k-points): 37 s on 16 vCPUs (AMD EPYC).", "r²SCAN+rVV10 single point (78 atoms, 84 k-points): 48 s on 16 vCPUs (AMD EPYC).", "Together these used 23 vCPU-minutes."]}}